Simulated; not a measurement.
{"formula": "Na3Sc2(PO4)3", "space_group": "Cc", "property": "Bader charges", "method": {"name": "r²SCAN, with Bader's analysis of the density", "program": "our DFT code", "known_error": "In our tests on over 100 crystals, our DFT code's and VASP's mean charges of an element differed by 0.01 e in the median, and by about 0.3 e at most, in perchlorates, where our DFT code's match a calculation with all the electrons."}, "notes": ["A Bader charge is not an oxidation state: in a salt it's usually smaller, and in an alloy it also counts how the atoms share the space.", "Our own script averages the atoms' charges, and gives any maximum of the density on a bond between two like atoms of a non-metal or metalloid to those atoms.", "The remaining notes are on the crystal's structure and ground state.", "The gap in r²SCAN is typically 20 to 30% too narrow, by our tests."], "structure": {"cell": {"a": 15.402, "b": 8.931, "c": 9.108, "beta": 123.4}, "sites": [["Na", "4a", 0, 0.075, 0], ["Na", "4a", 0.1398, 0.3514, 0.7616], ["Na", "4a", 0.3339, 0.1098, 0.0841], ["Sc", "4a", 0.2274, 0.2531, 0.2667], ["Sc", "4a", 0.4261, 0.247, 0.8708], ["P", "4a", 0.1866, 0.1096, 0.5823], ["P", "4a", 0.3308, 0.4543, 0.0719], ["P", "4a", 0.4686, 0.1095, 0.5602], ["O", "4a", 0.072, 0.3136, 0.1208], ["O", "4a", 0.0813, 0.1787, 0.5265], ["O", "4a", 0.1814, 0.0607, 0.1039], ["O", "4a", 0.2129, 0.1336, 0.4448], ["O", "4a", 0.2539, 0.348, 0.0781], ["O", "4a", 0.2672, 0.4506, 0.4045], ["O", "4a", 0.27, 0.1815, 0.7602], ["O", "4a", 0.3845, 0.1831, 0.3856], ["O", "4a", 0.3903, 0.4472, 0.7361], ["O", "4a", 0.4111, 0.3601, 0.0615], ["O", "4a", 0.4409, 0.1271, 0.6972], ["O", "4a", 0.4759, 0.0603, 0.0397]], "relaxed_in": "r²SCAN", "starting_structure": "a calculated one from the Materials Project"}, "values": {"mean_charges_e": {"Na": 0.9, "Sc": 2.22, "P": 3.89, "O": -1.57}, "mean_basin_volumes_Å3": {"Na": 8.9, "Sc": 8.3, "P": 2.8, "O": 16.7}}, "ground_state": {"method": "r²SCAN", "program": "our DFT code", "energy_above_hull_meV_per_atom": 0, "magnetic_order": "none"}, "notes_on_the_results": {"notes": ["The basins leave out 4% of the cell, where the density is under 0.001 electrons per bohr³."]}, "run_times": {"this_property": ["Our DFT code, r²SCAN single point with Bader charges (40 atoms, 72 k-points): 30 s on 16 vCPUs (AMD EPYC)."]}}